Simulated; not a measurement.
{"film": "amorphous In–Zn oxide (In:Zn = 1:3)", "defect": "an oxygen vacancy", "method": "Plane-wave PAW DFT in VASP 6.6.1, with the potentials In_d, Ga_d_GW, Zn, O and H, at 450 eV, in a periodic amorphous cell of about 72 metal atoms, made self-consistent at the one k-point (¼, ¼, ¼). Each run begins with a rough one in PBEsol, which in a charged cell gives a BRMIX warning, as it starts from neutral atoms. Every run is a single point at a structure that r²SCAN relaxed in our DFT code, in a cell that a learned potential had quenched. A defect's structure is a minimum from a search about one site. It needn't be the lowest there, nor its charge the stable one. The cell has one defect for about 100 O, and a uniform background cancels any charge. Its O are matched to the perfect film's by the least movement, which also names any vacant site, and a distance from the defect is from the nearest of that site and its H. r²SCAN and LAK are meta-GGAs, and HSE06 is a screened hybrid. A shift is a core electron's binding energy, as XPS sees it, less its element's mean in the perfect cell. An initial-state shift has no hole, and is that of the depth of r²SCAN's 1s level, for the metals too. A shift with the hole comes from the cost in total energy of taking an electron from one atom's O 1s, In 3d, Ga 2p or Zn 2p shell and out of the cell, while the valence electrons relax, without spin, and the atoms and the other core electrons are held. That cost less the 1s level's depth is set against its mean over eight O, or two atoms of that metal, drawn at random from the perfect cell, and the difference is added to the initial-state shift. A defect's cell is aligned with the perfect one on the levels of the half of the atoms that lie furthest from the defect. The atoms described are any hydroxyl's O, the nearest metal to any H on metal and, where electrons are trapped, the nearby metal or pair of metals whose spheres gain most s electrons in r²SCAN. Beside an H, those must also match the metals that hold the electrons in our DFT code. If that leaves no O or no metal, the most changed one is added, which is that within 4 Å whose 1s level the defect moves most, up or down. In, Ga and Zn count as bonded to O within 2.65, 2.35 and 2.5 Å, and to H within 2.45, 2.2 and 2.25, and H to O within 1.3.", "film's_making": "The film is modelled by 7 cubic, periodic and stoichiometric cells of 153 atoms, with no surface and no hydrogen of their own. A learned potential cooled each from a melt, at 30 K/ps from 1,900 to 700 K, at no pressure. Most compositions were cooled more slowly, but those like this one then tend to crystallise. 3 more of this film's cells were dropped for beginning to crystallise. r²SCAN relaxed the cells to zero pressure, though a cube keeps a shear stress of about 1 GPa, and aged them: it put a vacancy (neutral, and +2) or a proton at each O, or a hydride beside each metal atom, relaxed, undid that and relaxed again, and kept any form that was over 0.04 eV lower with no O–O or metal–metal bond. A wider search can still find lower ones. A sputtered or ALD film isn't made so, and its structure may differ.", "known_errors": "An initial-state shift can have the wrong sign beside a defect: in our first 450 or so defects, r²SCAN's hole added 0.4 to 1.0 eV at a hydroxyl, and took 0.3 to 1.0 eV from a metal with trapped electrons, 0.2 ± 0.1 from a hydride's metal and 0.1 ± 0.2 from an O beside a vacancy. Beside a charged defect that was alone, with no free carriers, the shifts would be roughly 0.2 eV higher for each positive charge and lower for each negative one, which can be 100% of them, and that isn't added. The few drawn atoms leave the zero of the shifts with a hole unsure by about 0.04 eV, or 8% of a shift of 0.5 eV. In five defects' cells, a cutoff of 600 eV or four k-points moved r²SCAN's shifts by at most 0.01 eV, or 2% of their mean size. Between gases, such shifts were within about 5% of those of PySCF with all electrons, though each metal had only two or three gases. No larger cell was tried, and no second code has repeated a film.", "lab_check": "Against hydroxyls' measured O 1s shifts in eight crystalline hydroxides and oxyhydroxides, r²SCAN's were 14% (0.16 eV) off on average, mostly too small, which passes our bar of 25%. LAK's and HSE06's were 12% off. In amorphous InGaZnO₄, ZnGa₂O₄ and ZnAl₂O₄, seven separations of O 1s from a metal's line, less the same in that metal's own oxide, were 92% (0.23 eV) off in r²SCAN, which misses that bar, though the sources themselves scatter by 0.1 to 0.3 eV. The shifts of metal–metal bonds in GaSe and InSe had the right sign and were 33% too small, but are too few for a test. No shift at a vacancy or a hydride was checked.", "series": "XPS shifts: oxygen vacancies in amorphous In–Zn oxide (In:Zn = 1:3)", "cell": {"name": "cell 1, site 129", "atoms_with_no_defect": "In18 Zn54 O81", "side_Å": 12.35, "film's_density_g/cm³": 6.03}, "charge": "+2", "metals_about_the_vacant_site_in_the_perfect_film": "In3Zn", "atoms_within_4_Å_of_the_defect_or_described_below,_by_their_numbers_in_this_cell,_xyz_in_Å": "the vacant site: 0.00 0.00 0.00; O 140: 1.02 1.42 -0.28; In 17: 0.25 -0.43 -1.97; In 6: 2.03 -0.15 0.75; O 132: -1.62 0.21 -1.51; In 8: -1.45 2.06 -0.59; O 119: 2.02 -1.18 -1.17; O 136: -1.07 1.89 1.48; O 143: -1.08 -2.49 0.02; Zn 71: -2.52 -1.16 -0.46; Zn 24: -1.60 0.23 2.43; Zn 18: 0.83 2.44 1.45; O 74: 1.98 1.19 2.44; O 111: -3.07 -0.47 1.30; O 120: 2.14 -2.12 1.60; O 78: -0.12 -0.66 3.37; O 80: -0.20 2.76 -2.22; In 1: 0.76 -3.50 0.80; Zn 54: 1.47 3.14 -1.26; O 106: -0.81 -2.04 -3.04; O 142: 1.14 0.43 -3.60; Zn 29: -0.81 -3.41 -1.68", "about_this_form": ["The film doesn't go back once this defect is undone, so its changes include a lasting rearrangement."], "atoms": [{"line": "O 1s of atom 140", "is": "the most changed O within 4 Å", "neighbours_(and_how_many_O_each_metal_has)": "Zn at 2.02 Å (4 O), Zn at 2.04 Å (4 O), In at 2.13 Å (5 O), In at 2.57 Å (6 O), In at 2.62 Å (5 O)", "from_the_defect_Å": 1.77, "in_the_perfect_film": "Zn at 1.97 Å (5 O), Zn at 1.98 Å (4 O), Zn at 2.02 Å (5 O), In at 2.21 Å (6 O)", "moved_from_there_Å": 1.45, "initial-state_shift_in_r²SCAN_eV": 0.13, "of_which_the_change_from_the_perfect_film_eV": 0.48, "shift_with_the_hole_eV": {"r²SCAN": -0.06, "LAK": -0.04, "HSE06": -0.02}}, {"line": "Zn 2p of atom 54", "is": "the most changed metal within 4 Å", "neighbours": "O at 1.97, 1.97, 2.00 and 2.04 Å; nearest metal Zn at 2.87 Å", "from_the_defect_Å": 3.69, "in_the_perfect_film": "O at 1.97, 2.05, 2.14, 2.17 and 2.17 Å; nearest metal Zn at 2.78 Å", "moved_from_there_Å": 0.73, "initial-state_shift_in_r²SCAN_eV": 0.28, "of_which_the_change_from_the_perfect_film_eV": 0.44, "shift_with_the_hole_eV": {"r²SCAN": 0.11, "LAK": 0.1, "HSE06": 0.11}}], "other_atoms_within_4_Å": {"columns": "the atom (and its neighbours), its distance from the defect in Å, its initial-state shift in r²SCAN, and the change in that from the perfect film, in eV", "rows": ["In 17 (5 O) 2.03 0.29 0.12", "In 6 (5 O, was 6 O) 2.17 0.30 0.41", "O 132 (In2Zn, was In2Zn2) 2.22 0.00 -0.17", "In 8 (6 O) 2.59 -0.08 -0.15", "O 119 (In3Zn, was In3Zn2) 2.62 0.13 0.18", "O 136 (InZn3) 2.63 0.37 0.22", "O 143 (InZn3) 2.71 0.06 0.04", "Zn 71 (4 O) 2.81 0.06 -0.40", "Zn 24 (4 O) 2.92 0.19 0.03", "Zn 18 (4 O) 2.95 0.25 0.28", "O 74 (InZn3) 3.36 -0.12 0.24", "O 111 (InZn3) 3.37 -0.07 -0.05", "O 120 (In2Zn2) 3.41 0.54 0.09", "O 78 (InZn3) 3.44 0.01 -0.13", "O 80 (InZn3) 3.54 0.00 0.01", "In 1 (5 O) 3.67 0.30 -0.01", "O 106 (InZn3) 3.76 0.34 -0.08", "O 142 (InZn3) 3.80 0.28 0.09", "Zn 29 (4 O) 3.88 -0.02 -0.11"]}, "initial-state_shifts_in_r²SCAN_of_the_cell's_80_O": {"mean_change_from_the_perfect_film_of_the_12_within_4_Å_eV": 0.08, "greatest_eV": {"here": 0.73, "at_the_same_sites_in_the_perfect_film": 0.66}, "number_over_+0.8_eV": {"here": 0, "at_the_same_sites_in_the_perfect_film": 0}}, "rough_addition_to_the_shifts_beside_the_defect_if_it_were_alone,_with_no_background_or_free_carriers,_as_a_point_charge_in_the_film's_calculated_static_permittivity_eV": 0.41, "mean_seconds_for_one_hole_on_16_vCPUs,_with_the_last_two_starting_from_r²SCAN's_orbitals": {"the start in PBEsol": 197, "r²SCAN": 330, "LAK": 566, "HSE06": 2042}, "run_times": ["r²SCAN ground state, with core levels and field gradients, in VASP, 2 runs (152 to 153 atoms): 464 to 592 s each on 16 vCPUs (AMD EPYC).", "single points with a core hole in r²SCAN, then LAK, then HSE06, in VASP, 2 runs (152 atoms): 2,839 to 3,435 s each on 16 vCPUs (AMD EPYC).", "LAK ground state, with core levels and field gradients, in VASP (152 atoms): 513 s on 16 vCPUs (Intel Xeon).", "HSE06 ground state, with core levels and field gradients, in VASP (152 atoms): 1,837 s on 16 vCPUs (AMD EPYC)."]}